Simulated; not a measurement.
{"formula": "IrGaGe2", "space_group": "Cmcm", "property": "electric field gradients and quadrupole couplings", "method": {"name": "r²SCAN", "program": "dft", "known_error": "These runs use's own PAW data, which differ from the ground state's."}, "notes": ["The gradients are for atoms at rest. Vzz is the tensor's principal value of largest size. A coupling is the size of eQVzz/h, for the isotope's tabulated quadrupole moment Q (Stone, IAEA, INDC(NDS)-0833, 2021).", "Spin–orbit coupling is left out, which can move the gradients at and beside Ir. In our tests it moved some heavy elements' by next to nothing, and Bi's in Bi₂Se₃ by over half."], "caution": "Some of these results are doubtful; see the notes after them.", "structure": {"cell": {"a": 3.928, "b": 8.562, "c": 7.856}, "sites": [["Ir", "4c", 0, 0.2081, 0.25], ["Ga", "4c", 0, 0.9144, 0.25], ["Ge", "8f", 0, 0.3606, 0.5448]], "relaxed_in": "r²SCAN", "starting_structure": "a calculated one from the Alexandria database"}, "values": {"sites": {"Ir": {"Vzz_1e21_V_per_m2": 4.51, "asymmetry": 0.23, "Vzz_axis": "along c", "isotope": "191Ir", "quadrupole_coupling_size_MHz": 89.0, "highest_NQR_line_MHz": 44.9}, "Ga": {"Vzz_1e21_V_per_m2": 15.8, "asymmetry": 0.48, "isotope": "69Ga", "quadrupole_coupling_size_MHz": 65.3, "highest_NQR_line_MHz": 33.9}, "Ge": {"Vzz_1e21_V_per_m2": 5.34, "asymmetry": 0.47, "isotope": "73Ge", "quadrupole_coupling_size_MHz": 25.3, "highest_NQR_line_MHz": 4.14}}}, "ground_state": {"method": "r²SCAN", "program": "dft", "energy_above_hull_meV_per_atom": 131, "magnetic_order": "none"}, "notes_on_the_results": {"notes": ["By Löwdin's projections in the DFT code, Ir's d orbitals hold 8.04 electrons, and dxy + dx²−y² − (dxz + dyz)/2 − dz² is +0.05, with z along the axis of Vzz. These counts move charge from anions to cations, so they compare only between sites with like neighbours, and to about 0.03 electron. A positive imbalance makes Vzz more positive, but uneven p orbitals, which aren't counted, often outweigh it.", "The gradient at Ir is less sure than the known error says.", "At Ga and Ge, a coarser mesh of k-points may change the gradient by up to a quarter, or by 0.04 × 10²¹ V/m² where it is small."]}, "run_times": {"this_property": ["r²SCAN single point with electric field gradients (8 atoms, 3,456 k-points): 86 s on 4 vCPUs (Intel Xeon).", "r²SCAN single point with electric field gradients on a coarser k-mesh as a check (8 atoms, 1,512 k-points): 52 s on 4 vCPUs (Intel Xeon).", "r²SCAN single point (8 atoms, 800 k-points): 38 s on 4 vCPUs (AMD EPYC).", "Together these used 12 vCPU-minutes."]}}